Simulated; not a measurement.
{"formula": "C13H17BrCl2N2OPtS", "space_group": "P-1", "property": "orbital make-up of the electronic states", "method": {"name": "r²SCAN+rVV10, with Löwdin's projections of the states", "program": "our DFT code", "known_error": "In our tests on 61 crystals, our DFT code and VASP agreed within 0.05 eV on a centre and 1 point on a share nine times in ten, but another choice of orbitals often changes a share by 10 to 60% of itself, and typically moves a centre by 0.1 eV, or by 0.3 for an early metal's d and 0.7 for a metal's p."}, "notes": ["Our DFT code projects the states on free atoms' orbitals, made orthogonal by Löwdin's method, and our own script averages over energy, so counts and shares are approximate.", "A shell's centre is the mean energy of the middle 80% of its filled states, over all its element's atoms, and its marks are the means around their 10% and 90% points. Its count includes its share of the bonds, so a formally empty shell has one too.", "Energies are from the valence-band top, and states are counted down to −12 eV. A shell may have gaps between its marks, so its centre is a mean and needn't be a level. Weight in a distant band can pull a mark far out, and the centre too.", "The shares of the highest filled and the lowest empty state are means over any states that are degenerate with them. Those within 0.3 eV can differ, since a flatter band nearby can outweigh that state.", "The rest of the states lies in shells that aren't named, such as most elements' outer s, or in no orbital, as between the atoms. Most metals' empty p shells aren't projected on, so their neighbours' counts and shares take in part of that weight.", "These states are calculated without spin–orbit coupling, which would split Br 4p and Pt 5d.", "The remaining notes are on the crystal's structure and ground state.", "In a crystal of molecules, the gap in r²SCAN+rVV10 was typically 35 to 45% narrower than by G₀W₀ in our tests."], "caution": "Some of these results are doubtful; see the notes after them.", "structure": {"cell": {"a": 7.706, "b": 9.982, "c": 11.001, "alpha": 91.66, "beta": 97.91, "gamma": 98.62}, "sites": [["N", "2i", 0.1791, 0.0073, 0.3076], ["N", "2i", 0.2855, 0.0741, 0.4941], ["H", "2i", 0.0716, 0.6876, 0.7626], ["H", "2i", 0.0574, 0.8055, 0.3423], ["H", "2i", 0.062, 0.462, 0.1939], ["H", "2i", 0.089, 0.526, 0.6959], ["H", "2i", 0.1348, 0.1067, 0.1467], ["H", "2i", 0.1455, 0.6059, 0.4683], ["H", "2i", 0.1737, 0.4156, 0.9916], ["H", "2i", 0.1972, 0.8914, 0.5816], ["H", "2i", 0.1853, 0.9421, 0.8529], ["H", "2i", 0.2621, 0.9756, 0.138], ["H", "2i", 0.3058, 0.6142, 0.3616], ["H", "2i", 0.3611, 0.5608, 0.515], ["H", "2i", 0.2723, 0.179, 0.6594], ["H", "2i", 0.4377, 0.2515, 0.5738], ["H", "2i", 0.4577, 0.3299, 1.004], ["H", "2i", 0.4648, 0.0919, 0.931], ["H", "2i", 0.5341, 0.8978, 0.3443], ["Pt", "2i", 0.3712, 0.29, 0.3154], ["C", "2i", 0.0005, 0.4128, 0.2679], ["C", "2i", 0.0193, 0.0918, 0.8767], ["C", "2i", 0.0201, 0.2259, 0.9166], ["C", "2i", 0.1343, 0.9002, 0.3796], ["C", "2i", 0.1461, 0.0034, 0.173], ["C", "2i", 0.1763, 0.3119, 0.9612], ["C", "2i", 0.1828, 0.0463, 0.8826], ["C", "2i", 0.2005, 0.9427, 0.4971], ["C", "2i", 0.2553, 0.5625, 0.4383], ["C", "2i", 0.272, 0.1149, 0.3777], ["C", "2i", 0.3369, 0.2634, 0.9664], ["C", "2i", 0.3402, 0.1305, 0.9267], ["C", "2i", 0.371, 0.1568, 0.6029], ["O", "2i", 0.0876, 0.326, 0.4891], ["S", "2i", 0.1715, 0.3916, 0.389], ["Br", "2i", 0.1976, 0.7027, 0.0912], ["Cl", "2i", 0.4226, 0.8257, 0.7627], ["Cl", "2i", 0.5038, 0.4915, 0.2343]], "relaxed_in": "r²SCAN+rVV10", "starting_structure": "a measured one from the Crystallography Open Database"}, "values": {"filled_shells": {"N 2p": {"electrons_per_atom": 3.0, "centre_eV": -5.63, "lower_mark_eV": -10.1, "upper_mark_eV": -1.5}, "H 1s": {"electrons_per_atom": 0.6, "centre_eV": -5.64, "lower_mark_eV": -9.3, "upper_mark_eV": -3.2}, "Pt 5d": {"electrons_per_atom": 8.6, "centre_eV": -2.03, "lower_mark_eV": -5.3, "upper_mark_eV": -0.4}, "C 2p": {"electrons_per_atom": 2.9, "centre_eV": -4.94, "lower_mark_eV": -8.8, "upper_mark_eV": -1.1}, "O 2p": {"electrons_per_atom": 4.8, "centre_eV": -3.23, "lower_mark_eV": -6.8, "upper_mark_eV": -1.3}, "S 3p": {"electrons_per_atom": 2.4, "centre_eV": -6.39, "lower_mark_eV": -8.7, "upper_mark_eV": -3.1}, "Br 4p": {"electrons_per_atom": 5.0, "centre_eV": -2.53, "lower_mark_eV": -5.6, "upper_mark_eV": -1.0}, "Cl 3p": {"electrons_per_atom": 5.6, "centre_eV": -1.58, "lower_mark_eV": -3.6, "upper_mark_eV": -0.4}}, "shares_within_0.3_eV_of_the_valence_band_top_percent": {"C 2p": 44, "Cl 3p": 22, "Pt 5d": 22, "N 2p": 7, "Br 4p": 2, "H 1s": 1, "the rest": 1}, "shares_within_0.3_eV_of_the_conduction_band_bottom_percent": {"C 2p": 40, "Pt 5d": 22, "Cl 3p": 11, "S 3p": 6, "H 1s": 2, "O 2p": 1, "Br 4p": 1, "the rest": 16}, "shares_of_the_highest_filled_state_percent": {"C 2p": 53, "Pt 5d": 19, "Cl 3p": 16, "N 2p": 7, "Br 4p": 1, "O 2p": 1, "H 1s": 1, "the rest": 1}, "shares_of_the_lowest_empty_state_percent": {"Pt 5d": 32, "C 2p": 19, "Cl 3p": 15, "S 3p": 8, "H 1s": 3, "O 2p": 2, "Br 4p": 1, "the rest": 20}}, "ground_state": {"method": "r²SCAN+rVV10", "program": "our DFT code", "energy_above_hull_meV_per_atom": 239, "magnetic_order": "none"}, "notes_on_the_results": {"notes": ["What a shell has below the lowest energy that is counted, as in the 2s bands of N, O and F, is left out, so its count can be short. That limit may run through a band here, so the marks and centres of N 2p may depend on it.", "The remaining notes are on the crystal's structure and ground state.", "Its volume ends 5% smaller than in the measured structure from which it began. The calculation leaves out thermal and zero-point expansion."]}, "run_times": {"this_property": ["Our DFT code, r²SCAN+rVV10 single point with density of states (76 atoms, 36 k-points, 240-point k-mesh for the density of states): 2.8 min on 16 vCPUs (AMD EPYC)."]}}